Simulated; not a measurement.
{"formula": "Rb2BaCdF6", "space_group": "P2_1/c", "property": "electric field gradients and quadrupole couplings", "method": {"name": "r²SCAN", "program": "dft", "known_error": "In our tests on 74 crystals, 83 quadrupole couplings of various elements lay typically 10% from the measured ones, and within 25% four times in five, though small ones can be far off."}, "notes": ["The gradients are for atoms at rest. Vzz is the tensor's principal value of largest size. A coupling is the size of eQVzz/h, for the isotope's tabulated quadrupole moment Q (Stone, IAEA, INDC(NDS)-0833, 2021). A site's number counts its element's sites in the structure's order.", "The remaining notes are on the crystal's structure and ground state.", "The gap of a halide in r²SCAN is typically 25 to 35% too narrow, by our tests."], "structure": {"cell": {"a": 6.497, "b": 6.645, "c": 11.212, "beta": 124.61}, "sites": [["Rb", "4e", 0.2657, 0.0456, 0.751], ["Ba", "2a", 0, 0, 0], ["Cd", "2d", 0.5, 0, 0.5], ["F", "4e", 0.1758, 0.0354, 0.2688], ["F", "4e", 0.2746, 0.6946, 0.0479], ["F", "4e", 0.3627, 0.2264, 0.0531]], "relaxed_in": "r²SCAN", "starting_structure": "a calculated one from the Alexandria database"}, "values": {"sites": {"Rb": {"Vzz_1e21_V_per_m2": -2.83, "asymmetry": 0.45, "Vzz_axis": "at 61° to its shortest bond (to F)", "isotope": "87Rb", "quadrupole_coupling_size_MHz": 9.14, "highest_NQR_line_MHz": 4.72}, "Ba": {"Vzz_1e21_V_per_m2": 2.93, "asymmetry": 0.3, "isotope": "137Ba", "quadrupole_coupling_size_MHz": 16.7, "highest_NQR_line_MHz": 8.5}, "Cd": {"Vzz_1e21_V_per_m2": 1.04, "asymmetry": 0.46}, "F1": {"Vzz_1e21_V_per_m2": 4.08, "asymmetry": 0.03}, "F2": {"Vzz_1e21_V_per_m2": 3.88, "asymmetry": 0.19}, "F3": {"Vzz_1e21_V_per_m2": 3.85, "asymmetry": 0.22}}}, "ground_state": {"method": "r²SCAN", "program": "dft", "energy_above_hull_meV_per_atom": 55, "magnetic_order": "none"}, "run_times": {"this_property": ["r²SCAN single point with electric field gradients (20 atoms, 96 k-points): 9 s on 16 vCPUs (Intel Xeon)."]}}